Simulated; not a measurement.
{"formula": "Y3RuO7", "space_group": "C222_1", "property": "relaxed structure and formation energy", "method": {"name": "r²SCAN", "program": "dft", "known_error": "On oxides and halides in our tests, it missed measured formation enthalpies by 0.07 eV per atom and volumes by 1% on average. Its competing phases and elements may have used any of our builds. Put on one zero, their energies agreed within 0.13 meV per atom in nine of ten, but about one magnetic run in fifty ended in another state."}, "notes": ["A learned potential took the relaxation's first steps, and DFT finished it. No distortion of lower symmetry was looked for, except any that an order of spins or orbitals brings, so the crystal may be unstable against one.", "The hull is built from a list of measured and predicted phases of these elements, in the same method. Most of those were relaxed by a learned potential and then loosely by DFT, which in a few left the potential's cell as it was.", "In our tests the cohesive energies of 22 transition metals missed by 0.4 eV per atom on average, and a compound carries its elements' errors in proportion.", "A label such as Y1 counts that element's sites, in the structure's order.", "The formation energy is relative to hcp Y (ferromagnetic in r²SCAN, unlike the real metal; the moments lower that metal by about 40 meV per Y atom), hcp Ru and O₂ molecules.", "The calculation leaves out spin–orbit coupling, which is strong on Ru, and can change or remove the moments, and with them the order and any gap.", "r²SCAN can choose the wrong magnetic order, or give one to a crystal that really has none."], "caution": "Some of these results are doubtful; see the notes after them.", "structure": {"cell": {"a": 7.414, "b": 10.412, "c": 7.361}, "sites": [["Y", "4a", 0.0211, 0, 0], ["Y", "8c", 0.2329, 0.2682, 0.7542], ["Ru", "4a", 0.5002, 0, 0], ["O", "4b", 0, 0.1301, 0.25], ["O", "4b", 0, 0.5664, 0.25], ["O", "4b", 0, 0.8622, 0.25], ["O", "8c", 0.1871, 0.3752, 0.0341], ["O", "8c", 0.2, 0.3773, 0.4739]], "relaxed_in": "r²SCAN", "before_relaxation": {"source": "a calculated one from the Alexandria database", "space_group": "C222_1", "cell": {"a": 7.528, "b": 10.522, "c": 7.425}, "sites": [["Y", "4a", 0.0297, 0, 0], ["Y", "8c", 0.2324, 0.269, 0.7561], ["Ru", "4a", 0.5, 0, 0], ["O", "4b", 0, 0.1299, 0.25], ["O", "4b", 0, 0.5701, 0.25], ["O", "4b", 0, 0.8618, 0.25], ["O", "8c", 0.1836, 0.3743, 0.0375], ["O", "8c", 0.2021, 0.3773, 0.4745]]}}, "values": {"formation_energy_eV_per_atom": -3.05, "energy_above_hull_meV_per_atom": 0, "cohesive_energy_eV_per_atom": 6.55, "band_gap_eV": 1.09, "gap_is_direct": false, "least_direct_gap_eV": 1.21, "density_g_per_cm3": 5.61, "volume_Å3_per_atom": 12.91, "magnetic_order": "antiferromagnetic", "kind_of_order_is_decided_in_this_method": true, "net_moment_μB_per_formula_unit": 0.0, "dimensions_of_bonding": 3, "is_polar": false, "nearest_neighbours_Å": {"Ru–O": 1.92, "Y–O": 2.2}, "neighbours": {"Y1": "8 O (6 at 2.29 to 2.44 and 2 at 2.81 Å) [distorted YO₈ cube]", "Y2": "7 O at 2.20 to 2.44 Å", "Ru": "6 O (2 at 1.92 and 4 at 1.97 Å) [RuO₆ octahedron, angles 82 to 98°]", "O1 and O3": "4 Y at 2.20 to 2.34 Å", "O2": "2 Ru at 1.97 Å (139° apart) and 2 Y at 2.44 Å", "O4": "1 Ru at 1.92 Å and 3 Y (1 at 2.28, 1 at 2.37 and 1 at 2.81 Å)", "O5": "1 Ru at 1.97 Å and 3 Y (1 at 2.27, 1 at 2.37 and 1 at 2.44 Å)"}, "shortest_distances_of_other_pairs_Å": {"Y–Y": 3.45, "Y–Ru": 3.47, "Ru–Ru": 3.68}, "lowest_mixture_of_other_formulas": [{"formula": "Y5Ru2O12", "space_group": "C2/m", "share_of_atoms": 0.864, "formation_energy_eV_per_atom": -3.011, "structure_is_by_analogy": true}, {"formula": "Y2O3", "space_group": "Ia-3", "share_of_atoms": 0.114, "formation_energy_eV_per_atom": -3.871, "structure_is_from": "the Materials Project"}, {"formula": "O2", "space_group": "C2/m", "share_of_atoms": 0.023, "formation_energy_eV_per_atom": -0.028, "structure_is_from": "the Materials Project"}], "energy_above_that_mixture_meV_per_atom": -9}, "notes_on_the_results": {"notes": ["Through its 8 O, Y1 shares edges with 10 Y and 2 Ru. Through its 7 O, Y2 shares edges with 7 Y and 2 Ru, and corners with 1 Y and 2 Ru. Through its 6 O, Ru shares edges with 6 Y, and corners with 4 Y and 2 Ru (Ru–O–Ru 139°).", "Another structure of this formula, one built by analogy with a form of Tb₃RuO₇, in space group Cmcm, lies 5 meV per atom above the crystal, which counts as a tie, and its volume is about 2% smaller.", "The band gap is indirect, from a point near k = (0.55, 0, 0.5) to Γ. The least direct gap lies at the zone-boundary point k = (0.5, 0.5, 0). Here k is in the reciprocal axes of the conventional cell.", "Without a U, the gap in r²SCAN of a compound with moments on an open d shell can be several times too narrow."]}, "run_times": {"relaxation_and_ground_state": ["The learned potential PET-MAD, first guess at the structure, which DFT may not use (22 atoms): 16 s on 4 vCPUs (AMD EPYC).", "r²SCAN single point, 4 runs (22 atoms): from 13 s (60 k-points, light settings) to 25 s (60 k-points, spin-polarised, light settings) on 4 vCPUs (AMD EPYC), summing to 75 s.", "r²SCAN single point, 13 runs (spin-polarised): from 9 s (22 atoms, 72 k-points, light settings) to 67 s (88 atoms, 16 k-points, light settings) on 16 vCPUs (AMD EPYC), summing to 6.8 min.", "r²SCAN relaxation, 4 runs (22 atoms, spin-polarised): from 15 s (60 k-points, 6 steps) to 24 s (36 k-points, 7 steps) on 16 vCPUs (AMD EPYC), summing to 84 s.", "r²SCAN single point with band energies, 2 runs (22 atoms, 128 k-points, spin-polarised): 41 s (bands at 66 k-points) and 45 s (bands at 74 k-points) on 16 vCPUs (AMD EPYC).", "Together these used 2.7 vCPU-hours."]}}